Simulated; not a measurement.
{"formula": "Sc5Pd2Al4", "space_group": "Pbam", "property": "optical response and colour of a metal", "method": {"name": "r²SCAN", "program": "dft", "known_error": "In our tests on 21 metals, its reflectance near 633 nm missed the measured one by 4 percentage points in the median, but by 19 to 28 in copper, TiN and AuAl₂, and in an earlier test by 38 in VN."}, "notes": ["The spectrum is that of independent particles, without local fields or spin–orbit coupling. The free electrons' damping isn't calculated, but taken as 0.1 eV. The transitions between bands are smeared by 0.1 eV, and their lifetimes, which would smooth peaks and dips, are left out.", "A reflectance is a flat surface's at normal incidence, and the colour is that of its mirror reflection in daylight. They and ε are means over polarisations. The film is free-standing and has that mean ε, and the sunlight is AM1.5G. The sphere is far smaller than the wavelength, and a value for a range is a mean over photon energy.", "The lowest plasmon is taken as the first energy at which ε₁ rises through zero with an ε₂ under 2, or under 5 if that zero is sharp. The strongest peak of energy loss can lie far higher. Over 8 eV ε₁ often grazes zero, so the plasmon can be many eV wide, and another zero could have counted. Its energy hasn't been tested against measurement."], "structure": {"cell": {"a": 7.433, "b": 16.98, "c": 3.286}, "sites": [["Sc", "2a", 0, 0, 0], ["Sc", "4g", 0.1242, 0.4238, 0], ["Sc", "4g", 0.2411, 0.2176, 0], ["Pd", "4h", 0.0302, 0.3062, 0.5], ["Al", "4h", 0.0748, 0.8506, 0.5], ["Al", "4h", 0.2104, 0.5704, 0.5]], "relaxed_in": "r²SCAN", "starting_structure": "a guess, made by putting other elements into another crystal's structure, and relaxing or resizing it with learned potentials"}, "values": {"unscreened_plasma_energy_of_free_electrons_eV": 2.91, "least_unscreened_plasma_energy_over_polarisations_eV": 1.63, "polarisation_of_plasmon_and_onset": "along c", "lowest_plasmon_eV": 13.33, "interband_onset_eV": null, "reflectance_percent": {"450 nm": 52, "550 nm": 56, "633 nm": 55, "650 nm": 56}, "permittivity_at_633_nm": {"ε1": -0.73, "ε2": 21}, "interband_ε2": {"0.5 eV": 63, "0.75 eV": 38, "1 eV": 36, "1.25 eV": 27, "1.5 eV": 25, "2 eV": 21, "3 eV": 12, "5 eV": 8.5}, "plasmonic_quality_−ε1/ε2_at_633_nm": 0.03, "colour_CIELAB": {"L*": 80, "a*": -2, "b*": 3, "C*": 3}, "sunlight_absorbed_by_an_opaque_piece_percent": 42, "daylight_through_a_10_nm_film_percent": 22, "width_of_hyperbolic_range_eV": 0.0, "absorption_of_a_small_sphere_in_water_um2_per_um3": {"400 to 700 nm": 17, "700 to 1350 nm": 5.3}, "mean_interband_ε2_from_800_to_2500_nm": 35}, "ground_state": {"method": "r²SCAN", "program": "dft", "energy_above_hull_meV_per_atom": 3, "magnetic_order": "none"}, "notes_on_the_results": {"notes": ["The free electrons' plasma energy is 2.91 eV (2.4 along a, 1.6 along b and 4.1 along c). The plasmon is given for light polarised along c, where the crystal conducts best. That polarisation's ε₁ first rises through zero at 1.25 eV, but with an ε₂ of 18 that is too damped to count as a plasmon. The lowest zero that is sharp, or has little loss, is the plasmon at 13.33 eV.", "Up to 8 eV, the mean ε₂ of the transitions between bands has a local peak of 9.4 at 5.4 eV. For light polarised along c, the ε₂ of the transitions between bands is already over 1 at 0.3 eV, the lowest energy that is looked at, so no onset is given. A clear window, in which it stays under 1 just above the plasmon, is looked for only where the plasmon lies under 5 eV.", "At 633 nm, by axis, ε is −1.9 + 18i along a, 1.3 + 23i along b and −1.6 + 22i along c. Depending on the polarisation, it reflects 54% along a, 55% along b and 57% along c, a contrast of 3 points.", "The absorption of a small sphere of it in water has no strong, clear peak between 0.5 and 5 eV, but rises to 52 μm² per μm³ by 5 eV. The sphere's plasmon needs ε₁ near −3.5 and a small ε₂.", "From 0.3 eV, the lowest energy that is looked at, to 2.04 eV, ε₁ is negative for one polarisation and positive for another, and that is the widest of several such stretches. But to count as hyperbolic it has to be larger in size than ε₂ in both, and no such range is 0.05 eV wide. Within that stretch it comes nearest at 0.76 eV, where ε is 1.6 + 48i along a, 15 + 42i along b and −32 + 28i along c."]}, "run_times": {"this_property": ["r²SCAN single point with independent-particle optics (22 atoms, 160 k-points, 80-point k-mesh for the optics, 298 bands, k·p interpolation between the k-points): 63 s on 16 vCPUs (AMD EPYC)."]}}